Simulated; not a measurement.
{"formula": "CuAl2CrTi2S8", "space_group": "Cm", "property": "magnetic ground state among collinear orders", "method": {"name": "r²SCAN", "program": "dft", "known_error": "On metals of V to Ni other than oxides and halides in our tests, it told rightly whether a magnet has a net moment or is an antiferromagnet in 82 of 96, made strong magnets' net moments 14% too large on average, and gave moments to 13 of 22 that have no magnetic order. Its competing phases and elements may have used one too. Put on one zero, their energies agreed within 0.13 meV per atom in nine of ten, but about one magnetic run in fifty ended in another state."}, "notes": ["The moments are spins alone, and a site's is that within a sphere whose radius is about 0.4 of its atom's shortest bond.", "r²SCAN can give a metal moments that are too large, or that the real one lacks, and can choose the wrong order."], "caution": "Some of these results are doubtful; see the notes after them.", "structure": {"cell": {"a": 12.232, "b": 6.979, "c": 7.165, "beta": 124.82}, "sites": [["Cu", "2a", 0, 0, 0], ["Al", "2a", 0.2568, 0, 0.7612], ["Al", "2a", 0.6233, 0, 0.8801], ["Cr", "2a", 0.6273, 0, 0.3699], ["Ti", "4b", 0.3657, 0.2808, 0.3686], ["S", "2a", 0.3811, 0, 0.6169], ["S", "2a", 0.3822, 0, 0.1485], ["S", "2a", 0.8608, 0, 0.1102], ["S", "2a", 0.8636, 0, 0.6192], ["S", "4b", 0.1174, 0.2619, 0.6189], ["S", "4b", 0.1265, 0.2668, 0.1263]], "relaxed_in": "r²SCAN", "starting_structure": "a calculated one from the Materials Project"}, "values": {"magnetic_order": "antiferromagnetic", "kind_of_order_is_decided_in_this_method": true, "net_moment_μB_per_formula_unit": 0.0, "site_moments_μB": {"Cr": [2.63, -2.63], "Ti": [0.63, -0.63]}, "list_of_orders": [{"order": "the ground state's order (spins opposed in all of the Cr–Cr pairs at 6.98 Å, half at 7.02 Å, half at 7.12 Å and all at 7.18 Å)", "energy_meV_per_magnetic_atom": -50}, {"order": "spins opposed in none of the Cr–Cr pairs at 6.98 Å, all at 7.02 Å, all at 7.12 Å and none at 7.18 Å", "energy_meV_per_magnetic_atom": -47}, {"order": "spins opposed in none of the Cr–Cr pairs at 6.98 Å, all at 7.02 Å, none at 7.12 Å and all at 7.18 Å", "energy_meV_per_magnetic_atom": -44}, {"order": "spins opposed in all of the Cr–Cr pairs at 6.98 Å, half at 7.02 Å, half at 7.12 Å and none at 7.18 Å (0.2 to 0.6 μB on Ti)", "energy_meV_per_magnetic_atom": -26}, {"order": "parallel spins (0.1 μB on Ti)", "energy_meV_per_magnetic_atom": 0}]}, "ground_state": {"method": "r²SCAN", "program": "dft", "energy_above_hull_meV_per_atom": 28}, "notes_on_the_results": {"notes": ["By their coarse meshes of k-points, the list's energies can be several meV off.", "Spins are parallel out to 3.06 Å, and opposed in all of the Cr–Ti pairs at 3.30 Å and in half at 3.75 Å.", "This is the lowest state found from seven collinear starts. The list's distances and energies, per Cr or Ti atom, are from rougher runs with fewer k-points, on the structure relaxed from parallel spins. With the two compared states relaxed and with the full k-points, this state lies 7.4 meV per Cr or Ti atom below the state whose large Cr spins are parallel. The list leaves out further states, from −6.7 up.", "The list's differences are far larger than the final runs', so its states probably have other fillings of the orbitals, and those differences aren't couplings of the spins.", "The ground state's bands, in r²SCAN, touch or overlap only slightly, and that functional can close a real gap."]}}